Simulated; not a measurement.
{"material": "amorphous Ta₆₇N₃₃", "nominal_atomic_percent": {"N": 33.0, "Ta": 67.0}, "how_its_cells_were_made": "The learned potential PET-MAD-S 1.6 cooled 6 melts of about 100 atoms (starting temperature 4400 to 4500 K) at 98 to 300 K/ps, with its pressure corrected to DFT's, to 45% of their starting temperature, and then to 300 K in a few ps. VASP, in r²SCAN at one k-point, without spin, then relaxed each glass's atoms and volume at 0 K. Springs keep nitrogen atoms from pairing while a cell is hot, so a real melt might lose that nitrogen as gas. So fast a quench leaves more disorder than a real glass has, and the composition may really crystallise or unmix.", "cell": "Number 4 of 6. One cell's values scatter about the glass's.", "atoms_in_the_cell": {"N": 33, "Ta": 67}, "structure": {"method": "A learned potential's quench, relaxed in r²SCAN by VASP.", "cubic_cell_side_angstrom": 11.245, "positions_angstrom": {"N": [[1.08, 2.47, 2.53], [1.48, 6.41, 9.85], [2.4, 2.9, 0.09], [1.54, 6.27, 4.36], [2.67, 8.06, 2.61], [2.5, 5.02, 2.15], [7.07, 3.04, 8.34], [10.35, 9.84, 9.71], [10.3, 8.24, 4.31], [3.28, 7.04, 6.55], [4.81, 7.88, 8.97], [8.1, 4.28, 4.38], [5.4, 10.84, 4.53], [6.5, 6.49, 3.09], [8.9, 1.16, 8.3], [8.49, 1.66, 11.16], [2.22, 3.41, 5.01], [7.96, 10.73, 5.94], [9.08, 4.63, 9.61], [10.34, 9.01, 7.07], [8.2, 7.33, 0.87], [6.16, 2.63, 5.19], [8.38, 3.38, 1.94], [4.71, 1.8, 1.46], [8.85, 0.51, 2.94], [3.04, 1.46, 8.93], [6.3, 5.8, 9.04], [2.11, 10.46, 0.78], [9.94, 4.94, 6.83], [10.6, 0.07, 0.9], [9.92, 7.05, 10.02], [2.1, 9.74, 6.45], [6.97, 9.85, 0.15]], "Ta": [[6.05, 7.33, 4.98], [10.23, 6.77, 0.86], [5.72, 9.57, 9.72], [4.3, 6.54, 2.58], [3.99, 2.49, 5.56], [7.27, 10.4, 3.68], [8.91, 10.26, 7.97], [2.75, 10.82, 10.02], [1.93, 10.14, 2.83], [5.75, 3.95, 9.86], [8.66, 8.86, 10.51], [1.06, 2.34, 9.54], [8.28, 11.18, 1.03], [0.3, 9.74, 5.38], [0.36, 9.42, 0.13], [2.83, 4.72, 10.09], [9.29, 3.58, 0.08], [1.22, 1.07, 0.98], [6.71, 2.44, 0.99], [0.92, 3.7, 6.79], [1.16, 1.55, 4.44], [4.15, 1.9, 10.66], [4.13, 3.98, 1.46], [5.41, 11.02, 0.98], [7.72, 2.3, 3.71], [3.39, 10.91, 5.17], [4.43, 6.08, 7.99], [5.17, 1.34, 3.41], [0.71, 9.64, 8.32], [3.54, 8.88, 0.79], [9.55, 4.88, 2.97], [3.35, 5.23, 5.33], [6.06, 10.0, 6.29], [4.84, 0.59, 8.05], [8.72, 8.67, 5.65], [11.01, 6.23, 5.46], [3.49, 3.35, 8.0], [10.26, 2.13, 2.51], [9.87, 3.32, 5.28], [7.34, 1.5, 6.65], [0.49, 7.59, 3.03], [9.84, 7.19, 7.97], [2.58, 8.01, 4.9], [6.39, 8.27, 1.43], [9.18, 3.37, 8.08], [3.75, 9.01, 7.46], [8.22, 5.7, 5.84], [10.78, 1.26, 7.19], [9.49, 0.43, 4.93], [0.8, 3.95, 0.9], [5.9, 4.5, 4.03], [7.0, 5.27, 1.44], [11.16, 5.2, 9.76], [2.76, 7.95, 9.71], [8.62, 7.51, 3.08], [7.93, 6.15, 10.24], [4.6, 9.38, 3.29], [10.1, 0.66, 10.15], [2.1, 0.62, 7.29], [1.57, 6.46, 7.73], [6.93, 7.57, 7.92], [1.02, 4.4, 3.66], [6.08, 4.19, 6.88], [4.96, 6.56, 10.86], [10.4, 10.14, 2.71], [1.9, 6.52, 0.77], [7.09, 1.36, 9.55]]}}, "density": {"method": "The volume that VASP's r²SCAN gave after the learned potential's quench.", "known_error": "Against 31 measured amorphous metals it was 3% high on average, and its root-mean-square error in a change was 9%.", "g_per_cm3": 14.7}, "resistivity": {"method": "Calculated by the Kubo–Greenwood formula, in r²SCAN without spin, by our plane-wave PAW DFT code, at 500 eV on a shifted 3×3×3 mesh. The formula's delta function is broadened to a half-width of 0.1 eV at 1/e of its height. The conductivity is averaged over the axes. The structure is VASP's relaxed one, with no thermal motion, so the temperature enters only by the Fermi function. Spin–orbit coupling, localisation beyond the cell, and a real sample's impurities, voids and surfaces are left out.", "known_error": "It narrowly missed our bar on 93 measured amorphous metals with under 40% of Mn, Fe and Co. It was about 10% low on average, and the root-mean-square error of the logarithm was 26% (32% among films), against 53% for one constant. By a split made afterwards, the 71 that are based on transition metals give 21% against 28%, with 83% of clearly different pairs in the right order, where our bar is 85%. All ten that measure over 300 µΩ cm came out at 0.4 to 0.7 of that. Only one of the 93 held nitrogen, and none was a boride or phosphide of an early transition metal.", "at_300_k_microohm_cm": 208.0, "at_other_broadenings_microohm_cm": {"0.05 eV": 248.0, "0.2 eV": 210.0, "0.4 eV": 206.0}, "notes_on_the_results": {"cautions": ["The ten checked alloys that were calculated at over 200 µΩ cm came out at 0.5 to 1.4 of their measured values, and mostly too low."]}}, "density_of_states": {"method": "Our sums over the same levels, in r²SCAN without spin, by our plane-wave PAW DFT code, each broadened by exp(−x²/s²) with s = 0.15 eV, and counting both spins.", "known_error": "It wasn't checked against measurements. A measured Sommerfeld coefficient is larger than the bare one, by the electrons' coupling to vibrations and spins.", "at_the_fermi_level_per_ev_and_atom": 0.44}, "run_times": ["r²SCAN ground state and Kubo–Greenwood sums in our DFT code (100 atoms): 197 s on 16 vCPUs (AMD EPYC)."]}